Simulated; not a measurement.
{"formula": "Ga2SiS", "space_group": "I-42d", "property": "effective masses", "method": {"name": "HSE06 with spin–orbit coupling and without phonons, as the bare bands' conductivity masses, averaged over each edge's carriers at 300 K", "program": "dft", "known_error": "In our tests on 15 crystals without moments and with gaps over 1 eV, HSE06's electron masses were typically 10% from the measured ones, while holes' are less sure."}, "notes": ["Coordinates of k are in the reciprocal axes of the conventional cell.", "The remaining notes are on the crystal's structure and ground state.", "The gap in r²SCAN is typically 20 to 30% too narrow, by our tests."], "values": {"electron_mass_mₑ": 0.46, "electron_mass_in_the_lightest_direction_mₑ": 0.36, "electron_mass_in_the_heaviest_direction_mₑ": 0.53, "electron_density_of_states_mass_mₑ": 1.1, "effective_density_of_conduction_states_at_300_K_per_cm3": 3e+19, "hole_mass_mₑ": 0.77, "hole_mass_in_the_lightest_direction_mₑ": 0.75, "hole_mass_in_the_heaviest_direction_mₑ": 0.82, "hole_density_of_states_mass_mₑ": 2.4, "effective_density_of_valence_states_at_300_K_per_cm3": 9.5e+19}, "structure": {"cell": {"a": 5.536, "c": 11.236}, "sites": [["Ga", "8d", 0.2392, 0.25, 0.125], ["Si", "4a", 0, 0, 0], ["S", "4b", 0, 0, 0.5]], "relaxed_in": "r²SCAN", "starting_structure": "a calculated one from the Alexandria database"}, "ground_state": {"method": "r²SCAN", "program": "dft", "energy_above_hull_meV_per_atom": 51, "magnetic_order": "none"}, "notes_on_the_results": {"notes": ["Electrons at 300 K, from the DFT code's levels in HSE06, with spin–orbit coupling. The sums are on a k-mesh of 11,616 points, calculated only where there are carriers. HSE06's levels were found at 65 distinct points, and give a gap of 2.07 eV. Of the electrons, 71% lie in one valley that takes in k = (0, 0, 0.9) and the points equivalent to it and 29% in two valleys that take in k = (0.48, 0.48, 0) and the points equivalent to it, 0.01 eV further from the gap.", "Over all their valleys, the conductivity mass is 0.53 mₑ in the ab plane and 0.36 along c, with a harmonic mean of 0.46. The density-of-states mass is 1.13 mₑ, and so the complexity factor is 3.9, which is that mass over the conductivity mass's harmonic mean in all three directions, both unrounded, to the power 3/2. Somewhere among the calculated states within 0.1 eV of the edge and the valleys within 0.2 eV, the band meets the next. At the centre of the edge's valley, the two are 0.15 eV apart.", "HSE06 can misplace one valley against another by 0.1 eV. The assured values, the least that such an error leaves, are 0.59 mₑ for the density-of-states mass and 1.9 for the complexity factor, with no valley beyond 0.2 eV moved towards the edge. Within such an error, in any valley, the conductivity mass is about 0.30 to 0.60 mₑ as the harmonic mean, 0.22 to 0.50 in the lightest direction and 0.36 to 0.67 in the heaviest.", "The sums are corrected by the error that their k-mesh leaves in r²SCAN. That correction lowers the mean mass by 6%.", "Holes at 300 K, from the DFT code's levels in HSE06, with spin–orbit coupling. The sums are on a k-mesh of 3,136 points, calculated only where there are carriers. HSE06's levels were found at 60 distinct points, and give a gap of 2.09 eV. Of the holes, 70% lie in one valley at Γ and 30% in four valleys near k = (0.26, 0.26, 0), 0.03 eV further from the gap.", "Over all their valleys, the conductivity mass is 0.75 mₑ in the ab plane and 0.82 along c, with a harmonic mean of 0.77. The density-of-states mass is 2.42 mₑ, and so the complexity factor is 5.5, which is that mass over the conductivity mass's harmonic mean in all three directions, both unrounded, to the power 3/2. Among the calculated states within 0.1 eV of the edge and the valleys within 0.2 eV, the next band lies at least 0.02 eV lower at the same wavevector.", "HSE06 can misplace one valley against another by 0.1 eV. The assured values, the least that such an error leaves, are 1.93 mₑ for the density-of-states mass and 2.9 for the complexity factor, with no valley beyond 0.2 eV moved towards the edge. Within such an error, in any valley, the conductivity mass is about 0.55 to 0.95 mₑ as the harmonic mean, 0.48 to 0.85 in the lightest direction and 0.76 to 1.00 in the heaviest."]}, "run_times": {"this_property": ["HSE06 single point with band energies (8 atoms, 75 k-points, bands at 2 k-points): 16 s on 16 vCPUs (AMD EPYC).", "r²SCAN single point with band energies, 2 runs (8 atoms, 3×3×3 k-mesh, bands at 32 k-points): 8 s each on 4 vCPUs (AMD EPYC).", "r²SCAN+SOC single point with band energies, 14 runs (8 atoms, 3×3×3 k-mesh): from 16 s (bands at 26 k-points) to 34 s (bands at 88 k-points) on 16 vCPUs (AMD EPYC), summing to 5.0 min.", "r²SCAN+SOC single point with band energies, 12 runs (8 atoms, 3×3×3 k-mesh): from 11 s (bands at 1 k-point) to 27 s (bands at 19 k-points) on 4 vCPUs (AMD EPYC), summing to 3.6 min.", "HSE06+SOC single point with band energies, 10 runs (8 atoms, 3×3×3 k-mesh): from 81 s (bands at 2 k-points) to 4.5 min (bands at 26 k-points) on 16 vCPUs (AMD EPYC), summing to 26 min.", "Together these used 8.5 vCPU-hours."]}}